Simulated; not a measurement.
{"series": "Knocking NH off β-Si₃N₄(0001) with 6.0 F and 6.0 NH per nm², from atom 96", "what_changes": "the kick's angle from the normal, at one azimuth", "about": "These values are gathered from the members' own records, and the series may have further members that aren't given here. A pair of members is compared in the methods that have both. The methods disagree on it if two put it in opposite orders, each by more than any stated margin, and it's otherwise too close to tell if one is within that margin. Signs are counted likewise. A percentage is null where the mean size is within the margin. Agreement between methods doesn't show that they're right.", "quantities": [{"quantity": "the least kick that takes it off, in eV", "methods_and_checks": ["Molecular dynamics in r²SCAN in VASP, on few k-points, with each threshold found to within 3%. Where surfaces are compared, each has one site, chosen for its few bonds to the host, and beside a foreign atom if any is. It needn't be the easiest site. A group's atoms all get the same velocity, and the threshold for a recoil of just one of them could be quite different. A sample was searched again in other functionals. Three thresholds in r²SCAN were checked against electron-beam damage. A threshold's largest part is the energy to free an atom, which was checked by 24 elements' cohesive energies, without zero-point or spin–orbit terms. In r²SCAN those are a mean of 0.36 eV (6%) off, and the differences between elements 0.51 eV (25%), of which 94% have the right sign. The three thresholds meet the marks that were set beforehand, and those differences miss theirs, of 20%. Neither check has a surface of this sort, so it's unchecked."], "members": [{"member": "0°", "r²SCAN": 11.8}, {"member": "25°", "note": "Its own record lists doubts.", "r²SCAN": 11.2}, {"member": "50°", "note": "Its own record lists doubts.", "r²SCAN": 11.4}]}, {"quantity": "the frozen removal energy, in eV", "methods_and_checks": ["In VASP, on few k-points. The energy to take the kicked atoms far away with every atom frozen, theirs and the slab's, as single points on the r²SCAN structure. The slab and the free atoms are each neutral, and each the lowest that a few starting spins led to. The other methods start from r²SCAN's electronic states, and only rVV10 has long-range dispersion. Nothing relaxes, so it's more than a desorption energy. It can't be measured."], "members": [{"member": "0°", "r²SCAN": 7.62, "r²SCAN+rVV10": 7.74, "PBEsol": 7.86, "RPBE": 6.87, "HSE06": 7.58}, {"member": "25°", "note": "Its own record lists doubts.", "r²SCAN": 7.62, "r²SCAN+rVV10": 7.74, "PBEsol": 7.86, "RPBE": 6.87, "HSE06": 7.58}, {"member": "50°", "note": "Its own record lists doubts.", "r²SCAN": 7.62, "r²SCAN+rVV10": 7.74, "PBEsol": 7.86, "RPBE": 6.87, "HSE06": 7.58}], "agreement": {"margin": 0.1, "all methods": {"on_each_member's_sign": {"agree": 3, "disagree": 0}, "on_each_pair's_order": {"agree": 0, "disagree": 0, "too_close_to_tell": 3}}, "r²SCAN+rVV10 against r²SCAN": {"on_each_member's_sign": {"agree": 3, "disagree": 0}, "on_each_pair's_order": {"agree": 0, "disagree": 0, "too_close_to_tell": 3}, "mean_difference": 0.12, "mean_absolute_difference_as_percent_of_the_mean_size": 1.6, "mean_absolute_difference_in_changes_between_members_as_percent_of_their_mean_size": null}, "PBEsol against r²SCAN": {"on_each_member's_sign": {"agree": 3, "disagree": 0}, "on_each_pair's_order": {"agree": 0, "disagree": 0, "too_close_to_tell": 3}, "mean_difference": 0.24, "mean_absolute_difference_as_percent_of_the_mean_size": 3.1, "mean_absolute_difference_in_changes_between_members_as_percent_of_their_mean_size": null}, "RPBE against r²SCAN": {"on_each_member's_sign": {"agree": 3, "disagree": 0}, "on_each_pair's_order": {"agree": 0, "disagree": 0, "too_close_to_tell": 3}, "mean_difference": -0.75, "mean_absolute_difference_as_percent_of_the_mean_size": 9.8, "mean_absolute_difference_in_changes_between_members_as_percent_of_their_mean_size": null}, "HSE06 against r²SCAN": {"on_each_member's_sign": {"agree": 3, "disagree": 0}, "on_each_pair's_order": {"agree": 0, "disagree": 0, "too_close_to_tell": 3}, "mean_difference": -0.04, "mean_absolute_difference_as_percent_of_the_mean_size": 0.5, "mean_absolute_difference_in_changes_between_members_as_percent_of_their_mean_size": null}}}]}